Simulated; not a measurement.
{"title": "Dissociative adsorption, on bare α-Al₂O₃(0001): SiH₂(NEt₂)₂ dissociates at its bond to NEt₂", "sort": "dissociative adsorption", "process": "Steps of this sort occur in chemical vapour and atomic layer deposition. These molecules and this surface are one of many combinations that were calculated for comparison, and need not be a working process.", "equation": "SiH₂(NEt₂)₂ → SiH₂(NEt₂)* + NEt₂*", "notation": "A star marks what is bound to the surface. NEt₂ is diethylamido.", "surface": "bare α-Al₂O₃(0001)", "molecules": ["SiH₂(NEt₂)₂, bis(diethylamino)silane (BDEAS)"], "series": [{"series": "on several surfaces: SiH₂(NEt₂)₂ dissociates at its bond to NEt₂", "what_changes": "the surface", "here": "bare α-Al₂O₃(0001)"}, {"series": "on bare α-Al₂O₃(0001): SiH₂L₂ dissociates at its bond to L", "what_changes": "the ligand L", "here": "NEt₂"}], "method": {"slab": "The slab was cut from the bulk crystal, with 4 Al–O₃–Al layers, of which the lowest is held. Its back is bare and relaxed. The cell has r²SCAN+rVV10's own lattice constants. For this record DFT relaxed all but the 35 held atoms of the slab's 140 (Al₅₆O₈₄), in a periodic cell of 12.58 by 12.58 Å at 120° (1.37 nm²) that is 27.5 Å high. Any DFT that went into making the slab beforehand, as for its lattice constants, was done in our DFT code, another plane-wave PAW code.", "dft": "Plane-wave PAW DFT in VASP 6.6.1, with a cutoff of 500 eV, the Γ point alone, Gaussian smearing of 0.01 eV and a dipole correction. Each gas is one molecule in a box, at the same cutoff. The PAW datasets are VASP's Al, C_GW_new, H_GW, N_GW_new, O_GW_new and Si, whose projectors are applied in real space on slabs. Structures were converged on r²SCAN+rVV10's own forces, to 0.03 eV/Å unless a doubt says otherwise, by our optimiser, in which a learned potential only chooses the next point. Each energy is then a single point from a fresh start, with its total moment held at a whole number. Where a closed shell on a slab had orbitals that polarise easily, or a narrow gap, a start with opposed moments was tried too, and a triplet if that won, if the gap was narrow or, in r²SCAN+rVV10, if one atom had filled and empty levels close together. A molecule with a small gap was tried at other total moments. Other methods began from r²SCAN+rVV10's moments, and on a slab kept an open shell's total. The lowest state is given, and that search can miss a lower one. The values in HSE06-D3(BJ), rev-vdW-DF2 and RPBE are such single points on r²SCAN+rVV10's structures, and not those methods' own minima or saddles. RPBE has no dispersion term, so can put a state that dispersion binds, as it does a large adsorbed molecule, far too high. Short launches in RPBE start each run, seed its spins, and print the charges of r²SCAN+rVV10's orbitals, which they then hold still. Their energies and forces, of which VASP can warn, aren't used.", "search": "Paths were searched with the potential PET-MAD (PET-MAD-S 1.6, learned from r²SCAN without spin), with D3(BJ) added. From 6 choices of reacting atoms it relaxed 224 poses with the bonds half made, tried to climb from 42 of them to saddles, and drove the bonds from 20 other starts, and found 18 paths, repeats included. The choices were of these sorts: with the molecule's Si brought to an O atom bonded to three Al, and its N to an Al atom bonded to three O, across the bond between those; with the molecule's Si brought to an O atom bonded to three Al, and its N to an Al atom bonded to three O. A second learned potential made 177 further searches for saddles and relaxed 200 poses of the adsorbed gas. The path that is given began as the second potential's proposal. One of the lowest paths was then tried in DFT. Each saddle has a negative curvature in DFT, and was followed down on both sides. A lower path, or another reaction altogether, may exist. Any barrier between the gas and the path's start wasn't searched for in DFT.", "zero_point_terms": "They are harmonic, from the vibrations of 19 atoms at and around the reacting bonds, with all the others held. Each is for r²SCAN+rVV10's own states, and needn't suit a method whose value is between others. None is given for a value whose free molecule isn't wholly among those atoms. DFT's are from central differences of 0.03 Å, which soften the turning of an X–H, so that a free H₂'s or HF's reads up to about 200i cm⁻¹. "}, "known_errors": ["This sort of step missed our check against measurements. Against 2 measured activation energies of water's and methanol's sticking on Si(001), with zero-point terms added, r²SCAN+rVV10 was off by 0.45 eV on average (123% of their mean size), and too low in each. On the same structures the error was 0.27 eV (74%) in HSE06-D3(BJ), 0.33 eV (92%) in rev-vdW-DF2, 0.15 eV (40%) in RPBE. An apparent activation energy of sticking is only a rough measure of the saddle's energy from the gas. No precursor was checked. These checks, and any counts of repeated searches, are from calculations in our DFT code, another code. On our DFT code's structures for 81 cases, VASP's barriers and energies differed from that code's by a mean 0.016 eV in r²SCAN+rVV10 (1.4% of their mean size), by 0.009 eV or less in HSE06-D3(BJ) and RPBE (under 1%), and by 0.031 eV in rev-vdW-DF2 (3%). In the 38 quickest of 64 cases that were repeated whole, r²SCAN+rVV10's values differed by a median 0.013 eV (1%). But three of those searches ended with another path or site, and had values up to fourfold, or 1.5 eV, apart.", "In 97 random steps of this kind, searched with one potential, a second search with twice the tries found a path more than 0.1 eV lower, or one with no barrier, in 16, where barriers averaged 0.9 eV. Three slower ones hadn't ended, and neither search can find a mechanism that wasn't among its routes.", "In our DFT code, a finer k-mesh moved barriers and reaction energies by under 0.01 eV on average (under 1%), and by 0.17 eV at most.", "Energies are electronic ones, extrapolated to no smearing, with no zero-point, thermal or entropy terms and no spin–orbit coupling. They hold for this slab and coverage, and the slab's size wasn't varied for this case."], "doubts": ["Some of these results are doubtful; see the notes after them."], "reacting_bonds": {"site_and_mechanism": "with the molecule's Si brought to an O atom bonded to three Al, and its N to an Al atom bonded to three O", "bonds_to_form": ["Si141–O125", "N161–Al139"], "bonds_to_break": ["Si141–N161"]}, "outcome": "One saddle was found on the path.", "values": [{"quantity": "barrier", "definition": "The energy of the saddle less that of the path's start.", "eV": {"r²SCAN+rVV10": 1.54, "HSE06-D3(BJ)": 1.47, "rev-vdW-DF2": 1.47, "RPBE": 1.31}, "agreement": "The slab's 3 methods with dispersion span 0.07 eV, or 5% of r²SCAN+rVV10's value.", "zero_point_term_to_add_eV": {"r²SCAN+rVV10": -0.04}}, {"quantity": "saddle's energy from the gas", "definition": "The energy of the saddle less that of the reactants apart. It's negative where the saddle lies below the gas's level.", "eV": {"r²SCAN+rVV10": -1.84, "HSE06-D3(BJ)": -2.12, "rev-vdW-DF2": -1.68, "RPBE": 0.2}, "agreement": "The slab's 3 methods with dispersion agree on the sign, and span 0.44 eV, or 24% of r²SCAN+rVV10's value. RPBE, without dispersion, has the opposite sign to r²SCAN+rVV10."}, {"quantity": "reverse barrier", "definition": "The energy of the saddle less that of the path's end.", "eV": {"r²SCAN+rVV10": 0.02, "HSE06-D3(BJ)": 0.02, "rev-vdW-DF2": 0.01, "RPBE": 0.1}, "agreement": "The slab's 3 methods with dispersion span 0.01 eV.", "zero_point_term_to_add_eV": {"r²SCAN+rVV10": -0.01}}, {"quantity": "adsorption energy", "definition": "The energy of the path's start less that of the reactants apart. It's negative where the gas binds. In that state O125–Si141 formed already, though none of the step's bonds has parted. Only places near the reacting sites were searched.", "eV": {"r²SCAN+rVV10": -3.38, "HSE06-D3(BJ)": -3.59, "rev-vdW-DF2": -3.15, "RPBE": -1.11}, "agreement": "The slab's 3 methods with dispersion agree on the sign, and span 0.44 eV, or 13% of r²SCAN+rVV10's value. RPBE, without dispersion, has the same sign as r²SCAN+rVV10."}, {"quantity": "reaction energy", "definition": "The energy of the path's end less that of the reactants apart. It's negative where the step releases energy. The product is the minimum in which this path ends, and may not be the lowest.", "eV": {"r²SCAN+rVV10": -1.87, "HSE06-D3(BJ)": -2.15, "rev-vdW-DF2": -1.69, "RPBE": 0.11}, "agreement": "The slab's 3 methods with dispersion agree on the sign, and span 0.46 eV, or 25% of r²SCAN+rVV10's value. RPBE, without dispersion, has the opposite sign to r²SCAN+rVV10."}, {"quantity": "reaction energy to the lowest product found", "definition": "The same equation's energy, to the lowest product of a separate search over sites and conformers, which a learned potential proposed and DFT relaxed. No path to that product was calculated. This case's series take this value. Its route or site, before it relaxed: with the molecule's Si brought to an O atom bonded to three Al, and its N to an Al atom bonded to three O. The surface has also rebuilt (O82–Al138, O89–Al138 and O97–Al138 formed), which the value includes. It's the lower of the two in r²SCAN+rVV10, but in RPBE the product of the plain reaction energy lies lower.", "eV": {"r²SCAN+rVV10": -2.09, "HSE06-D3(BJ)": -2.34, "rev-vdW-DF2": -1.84, "RPBE": 0.17}, "agreement": "The slab's 3 methods with dispersion agree on the sign, and span 0.50 eV, or 24% of r²SCAN+rVV10's value. RPBE, without dispersion, has the opposite sign to r²SCAN+rVV10."}], "notes": ["No rate is given, since the barrier or the vibrations that were calculated don't support one.", "HSE06-D3(BJ)'s exact exchange is on VASP's coarser grid (PRECFOCK = Fast). "], "states": {"about": "All of these are r²SCAN+rVV10's, unless a key names another method. An atom's number is its place in the cell, and a bonded neighbour is any atom within about 1.3 times the sum of the covalent radii, which at a saddle can be a mere contact. Energies count from the surface before the step, with any arriving gas far away. An imaginary wavenumber is from DFT's curvature along a direction that the optimiser's model gave, so its size is roughly a lower limit. A slab's gap and edges are those of the whole thin slab at its k-points, surface states and underside included, so they aren't the material's own. Where a molecule has no bound empty level, its LUMO is a state of its box. The dipole is the whole cell's, and is positive where its positive end is on top. Bader's charges are from VASP's smooth valence density, in basins that critic2 found, and in tests lay up to 0.23 e from those of our DFT code (about 6% of Si's, and 10% of H's). ", "in_order": [{"state": "the surface before the step", "is": "a minimum", "bonded_neighbours_Å": {"O125": "Al138 1.69, Al111 1.80, Al104 1.89", "Al139": "O126 1.69, O118 1.69, O130 1.69, Al76 3.17"}, "bader_charges_e": {"O125": -1.64, "Al139": 2.45}, "gap_eV": {"r²SCAN+rVV10": 5.36, "HSE06-D3(BJ)": 6.16}, "band_edges_from_the_vacuum_eV": {"r²SCAN+rVV10": {"highest_filled": -6.7, "lowest_empty": -1.34}, "HSE06-D3(BJ)": {"highest_filled": -7.43, "lowest_empty": -1.27}}, "dipole_e_Å": -0.02}, {"state": "the arriving gas", "is": "a molecule of SiC₈H₂₂N₂", "lengths_Å": {"Si141–N161": 1.71}, "bonded_neighbours_Å": {"Si141": "H142 1.49, H143 1.49, N146 1.71, N161 1.71", "N161": "C160 1.46, C162 1.46, Si141 1.71"}, "bader_charges_e": {"Si141": 2.86, "N161": -1.55}, "homo_lumo_gap_eV": {"r²SCAN+rVV10": 4.8, "HSE06-D3(BJ)": 5.16}}, {"state": "the path's start", "is": "a minimum", "energy_eV": -3.38, "lengths_Å": {"Si141–O125": 1.74, "N161–Al139": 1.9, "Si141–N161": 2.02}, "bonded_neighbours_Å": {"O125": "Si141 1.74, Al138 1.85, Al111 1.94, Al104 2.37", "Al139": "O126 1.73, O130 1.73, O118 1.74, N161 1.90", "Si141": "H142 1.48, H143 1.48, O125 1.74, N161 2.02, N146 2.05", "N161": "C162 1.49, C160 1.49, Al139 1.90, Si141 2.02"}, "bader_charges_e": {"O125": -1.67, "Al139": 2.46, "Si141": 2.84, "N161": -1.52, "sum over the atoms from the gas": 0.03}, "gap_eV": {"r²SCAN+rVV10": 4.72, "HSE06-D3(BJ)": 5.37}, "dipole_e_Å": 0.35, "other_bonds_since_the_reactants": "Al138–N146 formed, and Al104–O125 parted"}, {"state": "the saddle", "is": "a saddle", "energy_eV": -1.84, "lengths_Å": {"Si141–O125": 1.75, "N161–Al139": 1.81, "Si141–N161": 2.97}, "angles_deg": {"N161–Si141–O125": 103, "Si141–N161–Al139": 83}, "bonded_neighbours_Å": {"O125": "Si141 1.75, Al138 1.80, Al111 1.91, Al104 2.10", "Al139": "O126 1.74, O130 1.77, O118 1.77, N161 1.81", "Si141": "H142 1.46, H143 1.47, N146 1.71, O125 1.75", "N161": "C160 1.45, C162 1.45, Al139 1.81"}, "bader_charges_e": {"O125": -1.7, "Al139": 2.46, "Si141": 2.85, "N161": -1.46, "sum over the atoms from the gas": 0.04}, "gap_eV": {"r²SCAN+rVV10": 2.71, "HSE06-D3(BJ)": 3.44}, "dipole_e_Å": -0.27, "other_bonds_since_the_reactants": "O82–Al138 and O89–Al138 formed"}, {"state": "the path's end", "is": "a minimum", "energy_eV": -1.87, "lengths_Å": {"Si141–O125": 1.76, "N161–Al139": 1.81, "Si141–N161": 3.09}, "bonded_neighbours_Å": {"O125": "Si141 1.76, Al138 1.82, Al111 1.90, Al104 2.08", "Al139": "O126 1.75, O130 1.77, O118 1.78, N161 1.81", "Si141": "H142 1.46, H143 1.47, N146 1.70, O125 1.76", "N161": "C160 1.45, C162 1.45, Al139 1.81"}, "bader_charges_e": {"O125": -1.7, "Al139": 2.46, "Si141": 2.86, "N161": -1.46, "sum over the atoms from the gas": 0.04}, "gap_eV": {"r²SCAN+rVV10": 2.51, "HSE06-D3(BJ)": 3.25}, "dipole_e_Å": -0.38, "other_bonds_since_the_reactants": "O82–Al138, O89–Al138 and O97–Al138 formed"}]}, "structures": {"about": "Positions in Å of the reacting groups and the atoms that hold them, with the vacuum along +z. The slab is periodic in its plane, so two bonded atoms may be printed a cell apart. The minima and saddles are r²SCAN+rVV10's.", "the path's start": "Al104 10.83 2.14 11.35; Al111 8.07 1.56 11.76; O118 10.52 3.53 12.50; O125 9.49 1.14 13.02; O126 8.71 5.76 12.60; O130 7.70 3.10 12.55; Al138 9.88 -0.66 13.21; Al139 8.99 4.12 13.08; Si141 9.51 1.57 14.70; H142 10.90 1.83 15.15; H143 8.19 1.35 15.33; C144 8.87 -2.59 15.84; C145 8.73 -1.08 15.73; N146 9.87 -0.41 15.07; C147 11.18 -0.69 15.69; C148 11.24 -0.38 17.18; H149 9.00 -3.05 14.86; H150 9.71 -2.89 16.47; H151 7.96 -3.01 16.29; H152 7.84 -0.85 15.14; H153 8.57 -0.64 16.73; H154 11.45 -1.74 15.52; H155 11.93 -0.10 15.16; H156 10.58 -1.02 17.77; H157 10.97 0.66 17.37; H158 12.26 -0.53 17.55; C159 10.50 4.00 16.99; C160 10.31 4.26 15.51; N161 9.15 3.55 14.89; C162 7.88 3.79 15.63; C163 7.52 5.25 15.82; H164 10.59 2.94 17.21; H165 9.67 4.39 17.59; H166 11.41 4.49 17.34; H167 10.20 5.34 15.33; H168 11.20 3.95 14.95; H169 7.09 3.30 15.04; H170 7.91 3.28 16.60; H171 8.24 5.78 16.46; H172 7.48 5.78 14.86; H173 6.54 5.32 16.29", "the saddle": "Al104 10.79 2.16 11.44; Al111 8.05 1.61 11.76; O118 10.48 3.56 12.56; O125 9.57 1.11 12.78; O126 8.72 5.77 12.55; O130 7.72 3.13 12.57; Al138 9.87 -0.59 12.27; Al139 8.97 4.19 13.24; Si141 9.63 1.23 14.53; H142 10.77 2.09 14.85; H143 8.24 1.48 14.93; C144 9.24 -2.66 15.69; C145 8.96 -1.16 15.72; N146 10.02 -0.35 15.11; C147 11.39 -0.65 15.51; C148 11.64 -0.46 17.00; H149 9.45 -2.99 14.67; H150 10.09 -2.93 16.33; H151 8.37 -3.20 16.07; H152 8.04 -0.97 15.17; H153 8.79 -0.85 16.77; H154 11.64 -1.67 15.20; H155 12.06 0.01 14.94; H156 11.02 -1.12 17.61; H157 11.43 0.57 17.31; H158 12.69 -0.68 17.25; C159 10.20 3.98 17.21; C160 10.06 4.59 15.82; N161 8.94 4.07 15.05; C162 7.65 4.12 15.70; C163 7.13 5.53 16.00; H164 10.22 2.88 17.16; H165 9.38 4.27 17.88; H166 11.13 4.31 17.68; H167 10.02 5.69 15.93; H168 10.97 4.39 15.25; H169 6.93 3.62 15.03; H170 7.65 3.53 16.63; H171 7.79 6.06 16.70; H172 7.08 6.12 15.08; H173 6.13 5.50 16.45", "the path's end": "Al104 10.78 2.16 11.46; Al111 8.05 1.61 11.77; O118 10.48 3.56 12.58; O125 9.58 1.07 12.76; O126 8.72 5.77 12.55; O130 7.73 3.13 12.58; Al138 9.88 -0.59 12.08; Al139 8.97 4.19 13.26; Si141 9.62 1.16 14.52; H142 10.75 2.03 14.82; H143 8.23 1.50 14.86; C144 9.04 -2.66 15.66; C145 8.82 -1.16 15.77; N146 9.93 -0.36 15.23; C147 11.28 -0.75 15.60; C148 11.55 -0.67 17.10; H149 9.29 -2.94 14.64; H150 9.85 -3.01 16.32; H151 8.13 -3.19 15.96; H152 7.92 -0.90 15.20; H153 8.64 -0.90 16.82; H154 11.48 -1.77 15.22; H155 11.98 -0.10 15.06; H156 10.89 -1.33 17.66; H157 11.40 0.35 17.46; H158 12.58 -0.97 17.31; C159 10.17 3.90 17.23; C160 10.04 4.58 15.87; N161 8.93 4.12 15.07; C162 7.62 4.16 15.71; C163 7.12 5.57 16.04; H164 10.17 2.81 17.12; H165 9.35 4.17 17.90; H166 11.10 4.19 17.72; H167 10.02 5.68 16.04; H168 10.96 4.40 15.30; H169 6.90 3.69 15.02; H170 7.61 3.55 16.63; H171 7.78 6.08 16.75; H172 7.07 6.18 15.13; H173 6.12 5.54 16.49"}, "notes_on_the_results": {"doubts": ["At the saddle none of the step's own bonds is clearly forming or breaking: each is either well beyond a bond's length or little changed by the unstable mode, in which Al138 moves most. So it's either a very loose saddle or that of another motion on the way, such as a group's turning. Values that rest on it are this path's, and a better path may lie lower."]}, "run_times": ["search for the step's paths with the learned potential PET-MAD and D3(BJ) (173 atoms): 12,667 s on 16 vCPUs (AMD EPYC).", "first guesses at the step's saddles with the learned potential PET-MAD and D3(BJ) (173 atoms): 872 s on 16 vCPUs (AMD EPYC).", "searches for saddles and their ends with a learned potential, and not DFT, 3 runs (173 atoms): 62 to 262 s each on one shared H100.", "turning groups about their bonds, with no energies: 3 s on 4 vCPUs (Intel Xeon).", "relaxations with a learned potential, and not DFT, 2 runs (173 atoms): 42 to 48 s each on one shared H100.", "checks of the proposed structures with the learned potential PET-MAD and D3(BJ), 2 runs (173 atoms): 23 to 493 s each on 8 vCPUs (AMD EPYC, Intel Xeon).", "r²SCAN+rVV10 relaxation in VASP, with the learned potential PET-MAD choosing the steps, 9 runs (140 to 173 atoms): 383 to 3,067 s each on 32 vCPUs (AMD EPYC, Intel Xeon).", "r²SCAN+rVV10 single point in VASP, after a rough start in RPBE, 12 runs (140 to 173 atoms): 332 to 725 s each on 32 vCPUs (AMD EPYC, Intel Xeon).", "r²SCAN+rVV10 relaxation of a molecule in VASP, with the learned potential PET-MAD choosing the steps, 2 runs (33 atoms): 1,244 to 4,027 s each on 8 vCPUs (AMD EPYC).", "r²SCAN+rVV10 single point of a molecule in VASP, after a rough start in RPBE (33 atoms): 244 s on 8 vCPUs (AMD EPYC).", "r²SCAN+rVV10 search for saddles and their ends in VASP, with the learned potential PET-MAD choosing the steps (173 atoms): 7,387 s on 32 vCPUs (AMD EPYC).", "search for the lowest product with the learned potential PET-MAD and D3(BJ) (173 atoms): 796 s on 16 vCPUs (AMD EPYC).", "rev-vdW-DF2 single point in VASP, after a rough start in RPBE, 5 runs (140 to 173 atoms): 230 to 443 s each on 16 vCPUs (AMD EPYC, Intel Xeon).", "RPBE single point in VASP, after a rough start in RPBE, 5 runs (140 to 173 atoms): 179 to 397 s each on 16 vCPUs (AMD EPYC, Intel Xeon).", "HSE06-D3(BJ) single point in VASP, after a rough start in RPBE, 5 runs (140 to 173 atoms): 628 to 1,136 s each on 32 vCPUs (AMD EPYC, Intel Xeon).", "rev-vdW-DF2 single point of a molecule in VASP, after a rough start in RPBE (33 atoms): 1,182 s on 8 vCPUs (Intel Xeon).", "RPBE single point of a molecule in VASP, after a rough start in RPBE (33 atoms): 104 s on 8 vCPUs (Intel Xeon).", "HSE06-D3(BJ) single point of a molecule in VASP, after a rough start in RPBE (33 atoms): 147 s on 8 vCPUs (AMD EPYC).", "r²SCAN+rVV10 force constants by finite differences in VASP, 4 runs (140 to 173 atoms): 5,831 to 21,299 s each on 32 vCPUs (AMD EPYC, Intel Xeon).", "r²SCAN+rVV10 force constants by finite differences in VASP (33 atoms): 7,094 s on 8 vCPUs (Intel Xeon)."]}